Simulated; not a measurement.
{"formula": "Ta2V3Mo3", "space_group": "Immm", "property": "optical response and colour of a metal", "method": {"name": "r²SCAN", "program": "dft", "known_error": "In our tests on 21 metals, its reflectance near 633 nm missed the measured one by 4 percentage points in the median, but by 19 to 28 in copper, TiN and AuAl₂, and in an earlier test by 38 in VN."}, "notes": ["The spectrum is that of independent particles, without local fields or spin–orbit coupling. The free electrons' damping isn't calculated, but taken as 0.1 eV. The transitions between bands are smeared by 0.1 eV, and their lifetimes, which would smooth peaks and dips, are left out.", "A reflectance is a flat surface's at normal incidence, and the colour is that of its mirror reflection in daylight. They and ε are means over polarisations. The film is free-standing and has that mean ε, and the sunlight is AM1.5G. The sphere is far smaller than the wavelength, and a value for a range is a mean over photon energy.", "The lowest plasmon is taken as the first energy at which ε₁ rises through zero with an ε₂ under 2, or under 5 if that zero is sharp. The strongest peak of energy loss can lie far higher. Over 8 eV ε₁ often grazes zero, so the plasmon can be many eV wide, and another zero could have counted. Its energy hasn't been tested against measurement."], "values": {"unscreened_plasma_energy_of_free_electrons_eV": 6.63, "least_unscreened_plasma_energy_over_polarisations_eV": 5.75, "polarisation_of_plasmon_and_onset": "along a", "lowest_plasmon_eV": 11.72, "interband_onset_eV": null, "reflectance_percent": {"450 nm": 56, "550 nm": 60, "633 nm": 61, "650 nm": 62}, "permittivity_at_633_nm": {"ε1": -4.1, "ε2": 27}, "interband_ε2": {"0.5 eV": 93, "0.75 eV": 41, "1 eV": 30, "1.25 eV": 29, "1.5 eV": 30, "2 eV": 26, "3 eV": 21, "5 eV": 16}, "plasmonic_quality_−ε1/ε2_at_633_nm": 0.15, "colour_CIELAB": {"L*": 82, "a*": 0, "b*": 3, "C*": 3}, "sunlight_absorbed_by_an_opaque_piece_percent": 33, "daylight_through_a_10_nm_film_percent": 16, "width_of_hyperbolic_range_eV": 0.0, "absorption_of_a_small_sphere_in_water_um2_per_um3": {"400 to 700 nm": 11, "700 to 1350 nm": 4.0}, "mean_interband_ε2_from_800_to_2500_nm": 39}, "structure": {"cell": {"a": 3.13, "b": 4.541, "c": 17.19}, "sites": [["Ta", "4i", 0, 0, 0.2486], ["V", "2a", 0, 0, 0], ["V", "4j", 0.5, 0, 0.3816], ["Mo", "2c", 0.5, 0.5, 0], ["Mo", "4j", 0.5, 0, 0.1191]], "relaxed_in": "r²SCAN", "starting_structure": "a calculated one from the Alexandria database"}, "ground_state": {"method": "r²SCAN", "program": "dft", "energy_above_hull_meV_per_atom": 105, "magnetic_order": "none"}, "notes_on_the_results": {"notes": ["The free electrons' plasma energy is 6.63 eV (7.5 along a, 6.6 along b and 5.8 along c). The plasmon is given for light polarised along a, where the crystal conducts best. That polarisation's ε₁ first rises through zero at 2.88 eV, but with an ε₂ of 21 that is too damped to count as a plasmon. The lowest zero that is sharp, or has little loss, is the plasmon at 11.72 eV.", "For light polarised along a, the ε₂ of the transitions between bands is already over 1 at 0.3 eV, the lowest energy that is looked at, so no onset is given. A clear window, in which it stays under 1 just above the plasmon, is looked for only where the plasmon lies under 5 eV.", "At 633 nm, depending on the polarisation, it reflects 61% along a, 59% along b and 64% along c, a contrast of 5 points.", "The absorption of a small sphere of it in water has no strong, clear peak between 0.5 and 5 eV, but rises to 30 μm² per μm³ by 5 eV. The sphere's plasmon needs ε₁ near −3.5 and a small ε₂.", "From 3.20 eV to 3.77 eV, ε₁ is negative for one polarisation and positive for another, and that is the widest of several such stretches. But to count as hyperbolic it has to be larger in size than ε₂ in both, and no such range is 0.05 eV wide. Within that stretch it comes nearest at 3.52 eV, where ε is −2.5 + 22i along a, −3.3 + 18i along b and 1.6 + 20i along c."]}, "run_times": {"this_property": ["r²SCAN single point with independent-particle optics (8 atoms, 512 k-points, 134 bands, k·p interpolation between the k-points): 2.8 min on 4 vCPUs (Intel Xeon)."]}}